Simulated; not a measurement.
{"material": "Ni₂P on AlN(0001)", "family": "contacts to nitride semiconductors", "design": {"semiconductor": "AlN", "face": "(0001)", "contact": "Ni2P"}, "name": "Ni₂P on AlN(0001)", "semiconductor": "AlN", "semiconductor_face": "(0001)", "contact": "Ni2P", "contact_structure": "relaxed from COD 1537576", "contact_space_group": "P-62m", "spin": "none, so any magnetic order is left out", "terminating_element": null, "segregated_element": null, "method": "Periodic cells of alternating semiconductor and contact, each with two interfaces and its own orientation of the contact, which takes the strain. The learned potential PET-MAD chose each cell's endings and arrangement. Our DFT code then relaxed all but the semiconductor's middle in r²SCAN (PAW, 480 eV). A barrier joins r²SCAN's Fermi level to the bulk's HSE06 band edges through the electrostatic potential in that middle, with spin–orbit coupling in the valence edge. It is the named face's, and the interface energy is the mean of that face's and the opposite one's. The interface energy is against the bulk semiconductor and the strained contact, whose strain energy is the learned potential's, at the chemical potentials given, which are in the middle of any range that is left free, and against the pure element for any added atoms. That with no reservoir has each cell at the potentials that favour it least, of those that the two crystals allow. A relaxation has settled once its forces are under 0.12 eV/Å and the next step promises under 0.03 eV, or once they are under 0.35 eV/Å and two steps have gained under 0.03 eV.", "check_against_measurements": {"summary": "This method failed its comparison with measurements on such contacts. Against published electron barriers of 13 contacts on GaN and AlN, it was 1.16 eV off (root mean square), though studies of n-type and p-type layers differ by more than that among themselves. Within one study, the difference between two contacts was 1.00 eV off, which is worse than the 0.42 eV of predicting none. AlGaN₂, BN, most compounds and interface energies are unchecked. That comparison came before the search was made to favour stoichiometric faces, and a rerun of most of its cases was still worse than predicting none. The calculated gaps of GaN and AlN are 3.15 and 5.61 eV, against a measured 3.43 (Liu et al., MRS Proceedings) and 6.02 (Physical Review B 82, 075208, 2010). So these values are this method's, and aren't known to be a real contact's.", "properties": {}}, "notes": ["with one cell, the barrier is that of the arrangement found, and another search could give a different one", "on this polar face the barrier is rough, as the potential's slope in the semiconductor's middle is followed in a straight line to the face", "every interface is clean and at 0 K; the search lets the outer 3 to 4 Å of each crystal mix, which for a reactive metal can take up most or all of the contact, as that may be only 11 Å thick", "the search is short and can miss the lowest arrangement, and the barriers have no image lowering or band bending", "the k-mesh is shifted to leave out the zone's centre, so states at a band's very edge aren't sampled; a negative barrier means that the Fermi level lies in the band, and its size is rough", "VASP supplied the band edges' small steps from the k-mesh to the true extrema, and the spin–orbit shift", "in choosing the cells, any more or less N than a stoichiometric face has was priced at whichever end of the semiconductor's range of chemical potentials favours it least", "the search could add or remove outer atoms, so the element that meets the contact needn't be the one that usually ends this face"], "electron_barrier_eV": 2.29, "hole_barrier_eV": 3.32, "hse06_band_gap_eV": 5.61, "interface_energy_J_per_m2": 1.83, "interface_energy_with_no_reservoir_J_per_m2": 2.18, "values_are": "means over the cells", "cells_without_a_result": 0, "barrier_standard_error_eV": 0.27, "barrier_standard_error_is": "from the 0.27 eV by which such a contact's cells usually scatter", "chemical_potentials_against_the_elements_eV": {"Al": -1.63, "N": -1.63, "Ni": -0.37, "P": -0.74}, "cells": [{"contact_face": "(0001)", "contact_strains_percent": [6.9, 6.9], "area_angstrom2": 33.4, "formula": "Al36N36Ni24P14", "electron_barrier_eV": 2.29, "hole_barrier_eV": 3.32, "interface_energy_J_per_m2": 1.83, "rough_electron_barrier_at_the_opposite_face_eV": 2.58, "k_mesh": [6, 6, 1], "largest_force_eV_per_angstrom": 0.034, "relaxation_settled": true, "thickest_mixed_layer_angstrom": 0.0, "contact_atoms": 38, "contact_atoms_over_3.6_angstrom_from_the_semiconductors": 25, "structure_from_the_learned_potential": {"lattice_angstrom": [[6.212, 0.0, 0.0], [-3.106, 5.38, 0.0], [3.839, -2.38, 36.156]], "species": ["P", "P", "Ni", "Ni", "Ni", "Ni", "Ni", "P", "Ni", "Ni", "P", "P", "N", "N", "N", "N", "Al", "Al", "Al", "Al", "N", "N", "N", "N", "Al", "Al", "Al", "Al", "N", "N", "N", "N", "Al", "Al", "Al", "Al", "N", "N", "N", "N", "Al", "Al", "Al", "Al", "N", "N", "N", "N", "Al", "Al", "Al", "Al", "N", "N", "N", "N", "Al", "Al", "Al", "Al", "N", "N", "N", "N", "Al", "Al", "Al", "Al", "N", "N", "N", "N", "Al", "Al", "Al", "Al", "N", "N", "N", "N", "Al", "Al", "Al", "Al", "P", "P", "P", "Ni", "Ni", "Ni", "Ni", "Ni", "Ni", "Ni", "Ni", "P", "P", "Ni", "P", "Ni", "Ni", "P", "Ni", "P", "Ni", "Ni", "Ni", "P", "Ni", "Ni"], "cartesian_positions_angstrom": [[0.851, 3.224, -14.854], [-2.346, 5.069, -14.854], [1.581, 5.382, -14.751], [2.263, 1.404, -14.75], [-1.39, 3.028, -14.657], [2.619, 3.511, -13.314], [0.129, 1.352, -13.308], [3.916, 1.464, -13.13], [-0.131, 5.178, -12.093], [-1.353, 3.082, -12.097], [0.928, 3.056, -12.012], [-2.518, 5.046, -11.996], [1.46, 2.718, -10.358], [-3.043, 5.319, -10.325], [3.113, 0.025, -10.167], [4.652, 2.691, -10.161], [3.091, 1.817, -9.731], [1.547, 4.514, -9.67], [-0.05, 1.765, -9.669], [-1.486, 4.446, -9.586], [3.081, 1.809, -7.81], [1.571, 4.482, -7.794], [0.005, 1.768, -7.792], [-1.55, 4.486, -7.727], [4.649, 2.678, -7.182], [3.111, 0.017, -7.178], [1.548, 2.687, -7.167], [-3.099, 5.372, -7.141], [-0.002, -0.002, -5.266], [-1.553, 2.682, -5.287], [3.112, 0.003, -5.285], [1.548, 2.691, -5.282], [1.55, 4.483, -4.67], [3.105, 1.793, -4.674], [-1.548, 4.479, -4.68], [-0.003, 1.793, -4.67], [1.553, 4.483, -2.781], [3.106, 1.793, -2.781], [-1.553, 4.483, -2.781], [0.0, 1.793, -2.781], [0.0, 0.0, -2.193], [-1.553, 2.69, -2.193], [3.106, 0.0, -2.193], [1.553, 2.69, -2.193], [0.0, 0.0, -0.294], [-1.553, 2.69, -0.294], [3.106, 0.0, -0.294], [1.553, 2.69, -0.294], [1.553, 4.483, 0.294], [3.106, 1.793, 0.294], [-1.553, 4.483, 0.294], [0.0, 1.793, 0.294], [1.553, 4.483, 2.193], [3.106, 1.793, 2.193], [-1.553, 4.483, 2.193], [0.0, 1.793, 2.193], [0.0, 0.0, 2.781], [-1.553, 2.69, 2.781], [3.106, 0.0, 2.781], [1.553, 2.69, 2.781], [0.0, 0.003, 4.688], [-1.555, 2.689, 4.688], [3.108, -0.001, 4.688], [1.553, 2.69, 4.693], [1.556, 4.485, 5.265], [3.106, 1.791, 5.265], [-1.553, 4.483, 5.257], [-0.003, 1.795, 5.266], [-1.552, 4.485, 7.164], [1.562, 4.487, 7.182], [3.104, 1.785, 7.183], [-0.006, 1.801, 7.183], [1.553, 2.692, 7.735], [4.648, 2.702, 7.744], [-0.003, 5.367, 7.743], [0.015, 0.006, 7.743], [1.553, 2.691, 9.658], [4.623, 2.713, 9.669], [-0.0, 5.34, 9.668], [0.036, 0.022, 9.668], [-0.012, 1.824, 10.208], [3.086, 1.77, 10.208], [1.584, 4.48, 10.207], [-1.554, 4.485, 10.349], [2.792, 1.275, 12.56], [-0.29, 2.324, 12.562], [2.158, 4.47, 12.561], [-0.117, 4.48, 13.022], [3.941, 3.244, 13.022], [0.838, 0.348, 13.026], [4.658, 0.897, 13.61], [1.555, 2.689, 13.651], [2.865, 4.479, 15.253], [-0.665, 2.933, 15.255], [2.441, 0.649, 15.256], [4.65, 0.896, 15.728], [1.547, 2.686, 15.762], [3.504, 2.475, 16.903], [-1.56, 4.479, 16.655], [0.379, 1.097, 16.892], [0.755, 4.486, 16.892], [4.644, 0.892, 18.437], [-0.679, 2.965, 18.391], [1.552, 2.679, 18.435], [2.906, 4.481, 18.39], [2.407, 0.59, 18.372], [3.452, 2.4, 19.867], [-1.556, 4.479, 19.879], [0.37, 1.137, 19.912], [0.8, 4.476, 19.911]]}, "structure_relaxed_in_r2scan": {"lattice_angstrom": [[6.212, 0.0, 0.0], [-3.106, 5.38, 0.0], [3.908, -2.271, 36.088]], "species": ["P", "P", "Ni", "Ni", "Ni", "Ni", "Ni", "P", "Ni", "Ni", "P", "P", "N", "N", "N", "N", "Al", "Al", "Al", "Al", "N", "N", "N", "N", "Al", "Al", "Al", "Al", "N", "N", "N", "N", "Al", "Al", "Al", "Al", "N", "N", "N", "N", "Al", "Al", "Al", "Al", "N", "N", "N", "N", "Al", "Al", "Al", "Al", "N", "N", "N", "N", "Al", "Al", "Al", "Al", "N", "N", "N", "N", "Al", "Al", "Al", "Al", "N", "N", "N", "N", "Al", "Al", "Al", "Al", "N", "N", "N", "N", "Al", "Al", "Al", "Al", "P", "P", "P", "Ni", "Ni", "Ni", "Ni", "Ni", "Ni", "Ni", "Ni", "P", "P", "Ni", "P", "Ni", "Ni", "P", "Ni", "P", "Ni", "Ni", "Ni", "P", "Ni", "Ni"], "cartesian_positions_angstrom": [[0.794, 3.14, -14.795], [-2.407, 4.99, -14.795], [1.498, 5.326, -14.704], [2.234, 1.318, -14.717], [-1.491, 2.869, -14.728], [2.642, 3.538, -13.28], [0.128, 1.394, -13.27], [3.898, 1.466, -13.078], [-0.117, 5.18, -12.075], [-1.357, 3.089, -12.104], [0.916, 3.092, -11.995], [-2.488, 5.059, -11.984], [1.453, 2.726, -10.325], [-3.033, 5.32, -10.295], [3.118, 0.036, -10.12], [4.65, 2.694, -10.12], [3.088, 1.823, -9.728], [1.552, 4.522, -9.669], [-0.051, 1.764, -9.67], [-1.48, 4.45, -9.583], [3.079, 1.816, -7.78], [1.574, 4.486, -7.771], [0.006, 1.77, -7.77], [-1.545, 4.489, -7.707], [4.649, 2.681, -7.191], [3.115, 0.023, -7.186], [1.547, 2.691, -7.166], [-3.095, 5.373, -7.142], [0.001, 0.0, -5.254], [-1.552, 2.685, -5.278], [3.114, 0.007, -5.276], [1.548, 2.693, -5.268], [1.552, 4.486, -4.677], [3.107, 1.796, -4.683], [-1.545, 4.481, -4.69], [-0.003, 1.795, -4.678], [1.553, 4.483, -2.781], [3.106, 1.793, -2.781], [-1.553, 4.483, -2.781], [0.0, 1.793, -2.781], [0.0, 0.0, -2.193], [-1.553, 2.69, -2.193], [3.106, 0.0, -2.193], [1.553, 2.69, -2.193], [0.0, 0.0, -0.294], [-1.553, 2.69, -0.294], [3.106, 0.0, -0.294], [1.553, 2.69, -0.294], [1.553, 4.483, 0.294], [3.106, 1.793, 0.294], [-1.553, 4.483, 0.294], [0.0, 1.793, 0.294], [1.553, 4.483, 2.193], [3.106, 1.793, 2.193], [-1.553, 4.483, 2.193], [0.0, 1.793, 2.193], [0.0, 0.0, 2.781], [-1.553, 2.69, 2.781], [3.106, 0.0, 2.781], [1.553, 2.69, 2.781], [0.0, 0.003, 4.682], [-1.556, 2.688, 4.682], [3.108, -0.003, 4.682], [1.553, 2.689, 4.686], [1.557, 4.484, 5.272], [3.105, 1.788, 5.272], [-1.553, 4.482, 5.264], [-0.004, 1.795, 5.272], [-1.554, 4.482, 7.16], [1.566, 4.486, 7.176], [3.102, 1.779, 7.176], [-0.011, 1.802, 7.176], [1.552, 2.688, 7.745], [4.642, 2.7, 7.763], [-0.002, 5.359, 7.762], [0.017, 0.007, 7.763], [1.552, 2.688, 9.643], [4.611, 2.706, 9.669], [0.009, 5.329, 9.667], [0.037, 0.03, 9.669], [-0.019, 1.834, 10.219], [3.077, 1.755, 10.219], [1.597, 4.475, 10.219], [-1.553, 4.483, 10.392], [2.767, 1.265, 12.543], [-0.286, 2.344, 12.545], [2.174, 4.449, 12.546], [-0.13, 4.477, 13.028], [3.944, 3.247, 13.035], [0.841, 0.333, 13.027], [4.658, 0.893, 13.518], [1.551, 2.686, 13.631], [2.855, 4.474, 15.258], [-0.652, 2.926, 15.259], [2.433, 0.648, 15.259], [4.647, 0.891, 15.652], [1.548, 2.682, 15.756], [3.496, 2.411, 16.853], [-1.561, 4.478, 16.593], [0.32, 1.141, 16.866], [0.821, 4.506, 16.867], [4.647, 0.894, 18.406], [-0.724, 3.038, 18.31], [1.548, 2.684, 18.387], [2.988, 4.47, 18.312], [2.374, 0.551, 18.299], [3.438, 2.375, 19.81], [-1.55, 4.494, 19.85], [0.323, 1.181, 19.832], [0.848, 4.456, 19.826]]}}], "notes_on_the_results": {"notes": ["the search could add or remove atoms at the chemical potentials given, as if from a reservoir, and the interface energy includes what that gained; had the two crystals been their only source, with pure elements left over, the same cells would give 2.18 J/m², or less if those elements reacted in turn"]}, "run_times": ["structure search with the learned potential PET-MAD (110 atoms): 575 s on 16 vCPUs (AMD EPYC).", "r²SCAN relaxation in our DFT code (110 atoms): 179 s on 16 vCPUs (AMD EPYC).", "r²SCAN single point in our DFT code (110 atoms): 478 s on 16 vCPUs (AMD EPYC)."]}